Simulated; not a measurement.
{"step": "WO2I* → WOI* + O*", "face": "W(110)", "about": "Part of a network of reactions for the thermal atomic layer deposition of W on itself. The slab was cut from the crystal at rev-vdW-DF2's lattice (a = 3.172 Å), and is 6.7 Å thick, with its lowest 50% of atoms held. In rev-vdW-DF2's tests of this slab with Cl, CO and an adatom, a finer k-mesh than the energies' moved an energy of adsorption by up to 0.04 eV (2.1%), a wider cell (where the site was the same) by 0.010 eV (0.5%), and more held layers by 0.02 eV (0.8%), where the percentages are of those energies' mean size.", "method": "Plane-wave PAW DFT in our DFT code. rev-vdW-DF2 made the structures and vibrations, from starts that learned potentials proposed, and r²SCAN+rVV10, optB88-vdW and RPBE are single points on those structures. optB88-vdW is close kin to rev-vdW-DF2, so their agreement shows little, and RPBE has no dispersion, so it binds large fragments too weakly. A star marks what is adsorbed. Each fragment is alone in its cell on a clean face, where a film that grows is crowded and rough. Energies are electronic, with no zero-point energy unless they say so. The slab is W64, with its lowest 32 atoms held, in a cell of 1.14 nm² by 22.5 Å, with a dipole correction. Its k-mesh is 3×3 for structures and 3×3 for energies, which are extrapolated from a Gaussian smearing of 0.2 eV. Each energy had a search for lower electronic states. rev-vdW-DF2's also tested for a magnet, and the other methods have spin only where it found one. Wavenumbers are with the slab held still, so by the reduced mass the stretch of a bond to one of its atoms is too low, by up to about half where that atom is much the lighter. Reactants and products are each at their lowest found, and apart, from runs that aren't among those timed here. Atoms count as bonded within 1.22 times the sum of their covalent radii plus 0.1 Å, and hollows of different stacking aren't told apart.", "search": "The learned potential PET-MAD began 18 scans and 40 guesses with the bonds half made, and refined the lowest, which it also tried at 24 other places. Another learned potential climbed from 32 copies of the lowest tops. DFT tried 4 of the lowest paths, and a lower one may exist. Moves between sites and conformers are taken to be faster than the step. One calculator jumped between all these structures, which is the likely cause of any warning on its trajectory's energy.", "known_errors": ["Against 15 barriers of small molecules on Ru, Rh, Ir and NiAl, derived from measurements (three are those of functionals that match molecular beams, one of them RPBE), the mean absolute error was 0.41 eV (46% of the mean size) in rev-vdW-DF2, 0.50 (55%) in r²SCAN+rVV10, 0.35 (39%) in optB88-vdW and 0.16 (18%) in RPBE. On average rev-vdW-DF2 put the 7 from the gas 0.56 eV (77%) too low, the 5 splittings on the surface 0.29 eV (31%) too low and the 3 recombinations 0.28 eV (22%) too high. In rev-vdW-DF2, 29 differences between them of over 0.2 eV (0.87 on average) were 58% off, and 86% had the right sign. So rev-vdW-DF2 missed our pass mark (0.2 eV and 25%, with differences under 50% off and 85% right in sign). RPBE met it. Trends between faces are barely tested. No measured case had a halogen, a precursor or a large ligand, or was on Mo or a silicide.", "In all 26 whole reactions that were checked against tabulated enthalpies (of metal halides, carbonyls and RuO₄), all four methods put the way from the gaseous precursor to the film too far uphill, by a mean 1.6 to 1.9 eV a molecule (47% to 57% of the mean size). Their spread doesn't show this error, and how it's shared among the steps is unknown.", "A random 162 steps were searched again on PET-MAD alone, about three times as hard and from another seed. In rev-vdW-DF2 its top was over 0.1 eV lower (about 14% of a typical barrier) in 24, and that much higher in 11. Only 10 of the lower ones were converged saddles that lead to the products, and those were at most 0.5 eV lower.", "As a test of the program alone, VASP made r²SCAN+rVV10 single points on the same structures for 1099 steps of smaller fragments without spin. Its barriers differed from our DFT code's by a mean 0.004 eV (0.6% of their mean size), and by at most 0.03."], "outcome": "The top is a saddle that was converged on DFT's forces, with a negative curvature along its mode. DFT relaxations from its two sides gave the structures before and after it. Those could stop at 0.05 eV/Å, so either may be a shelf and no true minimum.", "top_above_the_reactants_eV": {"rev-vdW-DF2": 0.37, "r²SCAN+rVV10": 0.35, "optB88-vdW": 0.35, "RPBE": 0.44, "range": "0.09 eV, 24% of their mean size (0.02 eV without RPBE)"}, "reaction_energy_eV": {"rev-vdW-DF2": -1.03, "r²SCAN+rVV10": -1.13, "optB88-vdW": -1.03, "RPBE": -1.1, "range": "0.10 eV, 9% of their mean size (0.10 eV without RPBE)", "signs": "agree"}, "rates": {"about": "By transition-state theory, at kT/h over the highest in free energy of the top and the two sides, with no tunnelling, diffusion or count of equivalent paths. Where two fragments meet, a constant is per site, and is to be multiplied by both coverages. The adsorbate's atoms vibrate harmonically on a rigid slab, with imaginary modes and those under 50 cm⁻¹ raised to that, which understates the entropy of what is loosely bound.", "°C": [200, 300, 400], "forward": {"rev-vdW-DF2_zero_point_change_to_the_top_eV": -0.01, "rev-vdW-DF2_prefactor_over_the_top_at_300_°C_per_s": "1.9e+12", "log10_rate_constant_per_s": {"rev-vdW-DF2": [8.5, 9.2, 9.7], "r²SCAN+rVV10": [8.7, 9.3, 9.8], "optB88-vdW": [8.7, 9.3, 9.8], "RPBE": [7.7, 8.5, 9.1], "range": [1.0, 0.8, 0.7], "range_without_RPBE": [0.2, 0.1, 0.1]}}, "backward": {"rev-vdW-DF2_zero_point_change_to_the_top_eV": -0.02, "rev-vdW-DF2_prefactor_over_the_top_at_300_°C_per_s": "4.0e+12", "log10_rate_constant_per_s": {"rev-vdW-DF2": [-2.1, 0.5, 2.3], "r²SCAN+rVV10": [-2.9, -0.2, 1.7], "optB88-vdW": [-2.0, 0.6, 2.4], "RPBE": [-3.6, -0.8, 1.2], "range": [1.6, 1.4, 1.2], "range_without_RPBE": [0.9, 0.8, 0.7]}}}, "in_rev-vdW-DF2": {"apart": {"WO2I*": "W to 4 W; I to 2 W; O to 1 W; O to 2 W", "WOI*": "W to 4 W; I to 1 W; O to 1 W", "O*": "O to 3 W"}, "along_the_path": {"before": {"eV_against_the_top_on_the_structures_mesh": -0.12, "parting_W1–O4_Å": 2.0, "bonded": "W to 4 W; I to 1 W; O to 1 W; O to 2 W"}, "top": {"eV_against_the_top_on_the_structures_mesh": 0.0, "parting_W1–O4_Å": 2.19, "bonded": "W to 4 W; I to 2 W; O to 1 W; O to 3 W"}, "after": {"eV_against_the_top_on_the_structures_mesh": -0.2, "parting_W1–O4_Å": 3.15, "bonded": "W to 3 W; I to 3 W; O to 1 W; O to 3 W"}}, "at_the_top": {"bonds_to_the_slab_Å": {"W1–W(s)": [2.47, 2.55, 2.97, 3.3], "I2–W(s)": [2.91, 3.06], "O3–W(s)": [2.04], "O4–W(s)": [2.09, 2.1, 2.52]}, "own_bonds_Å": {"W1–I2": 2.93, "W1–O3": 1.86, "W1–O4": 2.19}, "bader_charge_e": -1.63, "bader_charges_e": {"W1": 0.92, "I2": -0.36, "O3": -1.04, "O4": -1.15}, "work_function_eV": {"clean": 5.02, "with_it": 4.72}, "d_band_centre_of_the_bonded_atoms_when_clean_eV": 0.0, "largest_move_of_a_slab_atom_Å": 0.3, "wavenumbers_cm-1": "30 47 85 92 120 149 180 228 379 379 471 651", "structure_Å": "W1 0.00 0.00 1.96; I2 2.82 -0.24 2.73; O3 -1.68 -0.76 2.22; O4 0.94 1.91 1.46; W(s) 0.58 -1.31 -0.06; W(s) -0.45 1.49 -0.06; W(s) 2.41 1.28 0.10; W(s) -2.14 -1.22 0.29; W(s) 3.35 -1.27 0.05; W(s) 1.44 3.93 0.03"}}, "doubts": ["Some of these results are doubtful; see the notes after them."], "notes_on_the_results": {"doubts": ["On a rigid slab the saddle has no imaginary mode, so its lowest one is left out of the rates."]}, "run_times": ["a search for a fragment's poses with the learned potential PET-MAD (68 atoms): 384 s on 16 vCPUs (AMD EPYC).", "a search for a step's saddles with the learned potential PET-MAD (68 atoms): 1,203 s on 16 vCPUs (AMD EPYC).", "rev-vdW-DF2 search for a saddle and its ends in our DFT code, with the learned potential PET-MAD choosing the steps, 2 runs (68 atoms): 888 to 6,548 s each on 16 vCPUs (AMD EPYC, Intel Xeon).", "rev-vdW-DF2 relaxation of a slab in our DFT code (64 atoms): 78 s on 16 vCPUs (Intel Xeon).", "rev-vdW-DF2 single point on a slab in our DFT code, with a search for lower electronic states, 3 runs (64 to 68 atoms): 35 to 683 s each on 16 vCPUs (AMD EPYC).", "r²SCAN+rVV10 single point on a slab in our DFT code, with a search for lower electronic states, 2 runs (64 to 68 atoms): 117 to 196 s each on 16 vCPUs (AMD EPYC, Intel Xeon).", "optB88-vdW single point on a slab in our DFT code, with a search for lower electronic states, 2 runs (64 to 68 atoms): 75 to 76 s each on 16 vCPUs (AMD EPYC).", "RPBE single point on a slab in our DFT code, with a search for lower electronic states, 2 runs (64 to 68 atoms): 36 to 57 s each on 16 vCPUs (AMD EPYC).", "searches for saddles and their ends with a learned potential, and not DFT (68 atoms): 6 s on one shared H100.", "rev-vdW-DF2 force constants of an adsorbate by finite differences in our DFT code (68 atoms): 849 s on 16 vCPUs (AMD EPYC)."]}